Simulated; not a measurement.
{"formula": "SrCaSi", "space_group": "Pnma", "property": "point defect", "of": {"defect": "Ca on Sr's site"}, "method": {"name": "HSE06 supercell at one k-point, with the atoms held where r²SCAN left them after a search in PBEsol, and corrected for its size", "program": "VASP 6.6.1, with our DFT code for the band gap and the permittivities, and pydefect 0.10.1 for the correction", "known_error": "This sort of defect wasn't checked systematically, but donors' levels deeper than 0.1 eV were 0.3 eV from measured ones on average, and anion vacancies' 0.5 eV."}, "notes": ["Charges from +2 to −2 were calculated, in a supercell of 48 atoms whose images lie 12.2 Å apart. There, at one mean-value k-point, away from Γ, VASP relaxed 15 defect structures with PBEsol, and then, with r²SCAN, the best at each charge that the defect held. A relaxation stops, often at its first step in the second functional, once it is predicted to gain under 4 meV more in the first or 8 meV in the second, and that gain is counted. One that runs out of steps may have up to 50 meV left. The size correction (after Kumagai and Oba) uses a static permittivity of 23 to 26 by axis.", "VASP then ran HSE06 on one of the defect's structures and on the perfect cell, with the atoms held. Those are the states that were stable in r²SCAN or might become so, and the hybrid hasn't tested any other charge. The valence-band top is the perfect cell's highest level, moved by r²SCAN's step from its k-point to the true top, and the gap of 0.9 eV is HSE06's by our DFT code.", "An electron that might trap itself beside it wasn't sought. Only the nearest neighbours are listed, so longer bonds may be left out."], "structure": {"cell": {"a": 8.098, "b": 4.933, "c": 9.097}, "sites": [["Sr", "4c", 0.0222, 0.25, 0.1794], ["Ca", "4c", 0.1475, 0.25, 0.5744], ["Si", "4c", 0.2681, 0.25, 0.895]], "relaxed_in": "r²SCAN", "starting_structure": "a measured one from the Crystallography Open Database"}, "values": {"host_band_gap_eV": 0.86, "stable_charges": [0], "transition_levels": []}, "ground_state": {"method": "r²SCAN", "program": "our DFT code", "energy_above_hull_meV_per_atom": 0, "magnetic_order": "none"}, "notes_on_the_results": {"notes": ["The defect is neutral at every Fermi level, with no level found in the gap. No positive state was found to be stable in the gap. No negative state was found to be stable in the gap.", "Counting from the valence-band top, the study from r²SCAN's energies, in the same gap, has no level in the gap.", "At a charge of 0, it has 5 Si at 3.15 to 3.58 Å and 6 Ca at 3.61 to 3.77 Å, where Sr had 5 Si at 3.26 to 3.58 Å and 6 Ca at 3.60 to 3.81 Å.", "The remaining notes are on the crystal's structure and ground state.", "At its size, the gap in r²SCAN is typically 20 to 40% too narrow, by our tests, and can be under half the real one."]}, "run_times": {"this_property": ["Our DFT code, r²SCAN single point (12 atoms, 45 k-points): 8 s on 4 vCPUs (AMD EPYC).", "Our DFT code, HSE06 single point with band energies (12 atoms, 54 k-points, bands at 3 k-points): 2.5 min on 16 vCPUs (AMD EPYC).", "Our DFT code, r²SCAN single point with band energies (12 atoms, 54 k-points, bands at 4 k-points): 9 s on 4 vCPUs (AMD EPYC).", "Our DFT code, r²SCAN DFPT Γ-point phonons, permittivity and Born charges with their ground state (12 atoms, 108 k-points, 500-point k-mesh for the density and further k-points of its own for the field's response): 2.3 min on 16 vCPUs (AMD EPYC).", "pydefect, finite-size charge corrections, 12 runs: 2 to 3 s each on 4 vCPUs (AMD EPYC), summing to 26 s.", "Its runs, timed or not, include those on the perfect crystal, and the semilocal search for the defect's structures."]}}